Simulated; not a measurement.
{"formula": "BaZnOS", "space_group": "Cmcm", "property": "the gap and the moments in a hybrid functional", "method": {"name": "a hybrid functional, starting from the crystal as relaxed in r²SCAN", "program": "dft", "settings": {"hybrid": "B3LYP"}, "run_in": "B3LYP", "as_run": ["The DFT code calculated the crystal as relaxed in r²SCAN, with no atom moved, in B3LYP, which has 20% exact exchange at every range, with parameters fitted to molecules."], "in_general": "Bands and any moments are made self-consistent in the hybrid from the ground state's magnetic order, with atoms held and without spin–orbit coupling. The less a crystal screens, the more exact exchange it needs. In our tests against 125 nonmagnetic solids' measured gaps, HSE06 was mostly nearer where PBE0 gave under 5 eV, which averaged 0.5 too wide. PBE0 was nearer above. Beyond 6.5 eV both fell short. The DFT code gives the levels and the moments, and our own scripts find the band edges among them."}, "notes": ["The DFT code calculated the crystal as relaxed in r²SCAN, with no atom moved, in B3LYP, which has 20% exact exchange at every range, with parameters fitted to molecules."], "values": {"band_gap_by_B3LYP_in_eV": 3.88}, "structure": {"cell": {"a": 3.954, "b": 12.904, "c": 6.124}, "sites": [["Ba", "4c", 0, 0.3926, 0.25], ["Zn", "4c", 0, 0.0971, 0.25], ["O", "4a", 0, 0, 0], ["S", "4c", 0, 0.6918, 0.25]], "relaxed_in": "r²SCAN", "starting_structure": "a measured one from the Crystallography Open Database"}, "notes_on_the_results": {"notes": ["Band gap (B3LYP): 3.88 eV, indirect, from Γ to the zone-boundary point k = (0, 1, 0). The least direct gap is 4.04 eV, at Γ. r²SCAN's own gap is 2.69 eV, and its least direct gap is 2.97 eV. Here k is in the reciprocal axes of the conventional cell."]}, "run_times": {"this_calculation": ["B3LYP single point (8 atoms, 72 k-points): 14 s on 16 vCPUs (Intel Xeon)."]}}